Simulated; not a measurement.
{"formula": "Mo2(PO4)3", "space_group": "P1", "property": "effective masses", "method": {"name": "r²SCAN+U without spin–orbit coupling or phonons, as the bare bands' conductivity masses, averaged over each edge's carriers at 300 K", "program": "The DFT code and BoltzTraP2 26.3.1"}, "notes": ["A carrier's mass is the harmonic mean over directions.", "The distance to the next band is the least at one k-point, among the states within 0.1 eV of the edge.", "A density-of-states mass is that of one band with both spins which would hold as many carriers.", "The moments are held in their order, which a real crystal may have lost at 300 K. Another order, even of nearly the same energy, can halve or double a heavy mass.", "These masses can depend strongly on the U, and with the same U two codes differed by a quarter in one of our tests. Real carriers in such a crystal may hop as small polarons, which are left out.", "Coordinates of k are in the reciprocal axes of the conventional cell.", "The remaining notes are on the crystal's structure and ground state.", "The gap in r²SCAN+U may be too narrow, but a U on Mo or W can also open a gap in a crystal that is really a metal.", "r²SCAN+U can choose the wrong magnetic order, or give one to a crystal that really has none."], "caution": "Some of these results are doubtful; see the notes after them.", "structure": {"cell": {"a": 8.642, "b": 8.667, "c": 8.885, "alpha": 60.79, "beta": 89.84, "gamma": 59.97}, "sites": [["Mo", "1a", 0, 0, 0], ["Mo", "1a", 0.2064, 0.5708, 0.6446], ["Mo", "1a", 0.4997, 0.9951, 0.5023], ["Mo", "1a", 0.7067, 0.5722, 0.1505], ["P", "1a", 0.1041, 0.5014, 0.3269], ["P", "1a", 0.3198, 0.7801, 0.8282], ["P", "1a", 0.3871, 0.7883, 0.3208], ["P", "1a", 0.6062, 0.0656, 0.8249], ["P", "1a", 0.8201, 0.0717, 0.3267], ["P", "1a", 0.885, 0.5022, 0.82], ["O", "1a", 0.0629, 0.5006, 0.809], ["O", "1a", 0.0647, 0.7152, 0.1586], ["O", "1a", 0.1035, 0.5133, 0.4934], ["O", "1a", 0.129, 0.9249, 0.8412], ["O", "1a", 0.2353, 0.9173, 0.1399], ["O", "1a", 0.2888, 0.3204, 0.3484], ["O", "1a", 0.3024, 0.6294, 0.7975], ["O", "1a", 0.3514, 0.9284, 0.6674], ["O", "1a", 0.342, 0.6522, 0.4769], ["O", "1a", 0.3897, 0.9496, 0.3456], ["O", "1a", 0.4197, 0.2834, 0.7715], ["O", "1a", 0.478, 0.6399, 1.0067], ["O", "1a", 0.5758, 0.6332, 0.3167], ["O", "1a", 0.6026, 0.0382, 0.6691], ["O", "1a", 0.6152, 0.8909, 0.9972], ["O", "1a", 0.6477, 0.0655, 0.3449], ["O", "1a", 0.7226, 0.6749, 0.6447], ["O", "1a", 0.7673, 0.0868, 0.85], ["O", "1a", 0.7983, 0.2564, 0.3231], ["O", "1a", 0.859, 0.0737, 0.1586], ["O", "1a", 0.8385, 0.5092, 0.9817], ["O", "1a", 0.9364, 0.2827, 0.8582], ["O", "1a", 0.9421, 0.4864, 0.2912], ["O", "1a", 0.9923, 0.8607, 0.4997]], "relaxed_in": "r²SCAN+U (U = 2.7 eV on Mo)", "starting_structure": "a calculated one from the Materials Project"}, "values": {"electron_mass_mₑ": 5.1, "electron_masses_by_direction_mₑ": {"at 21° from [101]": 3.8, "at 19° from [10−1]": 5.1, "at 3° from the normal to the ac plane": 7.5}, "electron_density_of_states_mass_mₑ": 2.4, "effective_density_of_conduction_states_at_300_K_per_cm3": 9.6e+19, "conduction_bottom_at": "zone-boundary point k = (0, 0.5, 0)", "distance_to_the_next_conduction_band_of_its_spin_eV": 0.02, "distance_to_the_conduction_bottom_of_the_other_spin_eV": 0.81, "hole_mass_mₑ": 5.0, "hole_masses_by_direction_mₑ": {"at 19° from the normal to the ab plane": 3.3, "at 10° from a": 4.0, "at 20° from [011]": 22}, "hole_density_of_states_mass_mₑ": 3.8, "effective_density_of_valence_states_at_300_K_per_cm3": 1.9e+20, "valence_top_at": "zone-boundary point k = (0, 0.5, 0)", "distance_to_the_next_valence_band_of_its_spin_eV": 0.05, "distance_to_the_valence_top_of_the_other_spin_eV": 1.47}, "ground_state": {"method": "r²SCAN+U", "program": "dft", "energy_above_hull_meV_per_atom": 16, "magnetic_order": "ferromagnetic"}, "notes_on_the_results": {"notes": ["The remaining notes are on the crystal's structure and ground state.", "Another structure of this formula, one from the Materials Project in space group P2_1/c, lies 16 meV per atom below the crystal."], "on_the_method": {"known_error": "We have no test on magnets or on bands as narrow as its electrons' and holes', whose masses depend strongly on the functional and the U, and whose real carriers often hop as small polarons."}}, "run_times": {"this_property": ["r²SCAN+U single point with band energies, 4 runs (34 atoms, 144 k-points, spin-polarised): from 2.8 min (bands at 63 k-points) to 4.9 min (bands at 320 k-points) on 16 vCPUs (AMD EPYC), summing to 17 min.", "BoltzTraP2, band interpolation and Boltzmann transport (34 atoms, 9 bands, 316 irreducible k-points): 4 s on 4 vCPUs (Intel Xeon).", "Together these used 4.4 vCPU-hours."]}}